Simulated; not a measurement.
{"formula": "Ni6Pt2Ge", "space_group": "C2/m", "property": "plasma frequency and Fermi velocity", "method": {"name": "r²SCAN", "program": "The DFT code and BoltzTraP2 26.3.1", "known_error": "In our tests on 28 metals, its plasma frequencies missed the measured ones by 13% in the median and were mostly too high, most of all in the magnets Fe and FeSn, at 1.7 and 2.6 times the measured."}, "notes": ["BoltzTraP2 interpolated the bands from 4302 irreducible k-points. The sums over the Fermi surface are at 300 K, without spin–orbit coupling. The plasma frequency is Drude's, unscreened. All electrons are taken to have one mean free path λ, which isn't calculated. Correlations that make electrons heavier are left out.", "These are the figures of the magnetic order that is given, and can change much with that order.", "The remaining notes are on the crystal's structure and ground state.", "r²SCAN can give a metal moments that are too large, or that the real one lacks, and can choose the wrong order."], "structure": {"cell": {"a": 10.806, "b": 2.677, "c": 7.72, "beta": 104.57}, "sites": [["Ni", "4i", -0.0004, 0, 0.6849], ["Ni", "4i", 0.3331, 0, 0.1036], ["Ni", "4i", 0.3362, 0, 0.7886], ["Pt", "4i", 0.3415, 0, 0.4406], ["Ge", "2a", 0, 0, 0]], "relaxed_in": "r²SCAN", "starting_structure": "a calculated one from the Alexandria database"}, "values": {"plasma_frequency_eV": 4.52, "rms_fermi_velocity_1e5_m_per_s": 3.26, "resistivity_times_mean_free_path_1e-16_ohm_m2": 9.76, "lowest_plasma_frequency_eV": 4.01, "highest_plasma_frequency_eV": 5.15, "resistivity_times_mean_free_path_along_best_axis_1e-16_ohm_m2": 7.15, "resistivity_times_mean_free_path_along_worst_axis_1e-16_ohm_m2": 14.2, "spin_polarisation_of_current_percent": 44}, "ground_state": {"method": "r²SCAN", "program": "dft", "energy_above_hull_meV_per_atom": 82, "magnetic_order": "ferromagnetic"}, "notes_on_the_results": {"notes": ["The plasma frequency is 5.15 eV along b, 4.34 at 7° from the normal to the ab plane and 4.01 at 7° from a, with a root mean square of 4.52.", "The resistivity times λ is 7.15 × 10⁻¹⁶ Ω m² along b, 10.3 at 7° from the normal to the ab plane and 14.2 at 7° from a, with a harmonic mean of 9.76.", "The mean plasma frequency is 3.84 eV for the majority spin and 2.39 eV for the minority spin, which add in squares. In these sums the two spins have 0.20 and 0.69 states per eV and atom, with root-mean-square velocities of 5.86 and 1.95 × 10⁵ m/s. With one relaxation time, the current's spin polarisation is 44%, in favour of the majority spin."]}, "run_times": {"this_property": ["r²SCAN single point with band energies, 19 runs (9 atoms, 960 k-points, spin-polarised): from 22 s (bands at 208 k-points) to 97 s (bands at 320 k-points) on 16 vCPUs, summing to 15 min.", "BoltzTraP2, band interpolation and Boltzmann transport, 3 runs (9 atoms): from 13 s (22 bands, 208 irreducible k-points) to 28 s (23 bands, 1,527 irreducible k-points) on 4 vCPUs (Intel Xeon), summing to 56 s.", "BoltzTraP2, band interpolation and Boltzmann transport (9 atoms, 23 bands, 4,302 irreducible k-points): 69 s on 32 vCPUs (AMD EPYC).", "Together these used 4.7 vCPU-hours."]}}